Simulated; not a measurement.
{"formula": "Ba2AgO2Cl2", "space_group": "I4/mmm", "property": "optical response and colour of a metal", "method": {"name": "r²SCAN", "program": "dft", "known_error": "In our tests on 21 metals, its reflectance near 633 nm missed the measured one by 4 percentage points in the median, but by 19 to 28 in copper, TiN and AuAl₂, and in an earlier test by 38 in VN."}, "notes": ["The spectrum is that of independent particles, without local fields or spin–orbit coupling. The free electrons' damping isn't calculated, but taken as 0.1 eV. The transitions between bands are smeared by 0.1 eV, and their lifetimes, which would smooth peaks and dips, are left out.", "A reflectance is a flat surface's at normal incidence, and the colour is that of its mirror reflection in daylight. They and ε are means over polarisations. The film is free-standing and has that mean ε, and the sunlight is AM1.5G. The sphere is far smaller than the wavelength, and a value for a range is a mean over photon energy. The dip is the lowest clear local minimum from 390 to 750 nm, and its place is only rough.", "The lowest plasmon is taken as the first energy at which ε₁ rises through zero with an ε₂ under 2, or under 5 if that zero is sharp. The strongest peak of energy loss can lie far higher."], "caution": "The crystal's structure or ground state is in some doubt; see the notes after the results.", "structure": {"cell": {"a": 4.291, "c": 16.306}, "sites": [["Ag", "2a", 0, 0, 0], ["Ba", "4e", 0, 0, 0.3888], ["O", "4c", 0, 0.5, 0], ["Cl", "4e", 0, 0, 0.1855]], "relaxed_in": "r²SCAN", "starting_structure": "a calculated one, made by putting other elements into a structure from the Materials Project or the Crystallography Open Database and relaxing it with the learned potential PET-OMat"}, "values": {"unscreened_plasma_energy_of_free_electrons_eV": 2.63, "least_unscreened_plasma_energy_over_polarisations_eV": 0.05, "polarisation_of_plasmon_and_onset": "across c", "lowest_plasmon_eV": 1.49, "interband_onset_eV": 1.95, "width_of_clear_window_above_plasmon_eV": 0.46, "reflectance_percent": {"450 nm": 6, "550 nm": 15, "633 nm": 10, "650 nm": 9}, "permittivity_at_633_nm": {"ε1": 3.5, "ε2": 0.86}, "dip_in_reflectance": {"wavelength_nm": 730, "reflectance_percent": 5}, "interband_ε2": {"0.5 eV": 0.0, "0.75 eV": 0.0, "1 eV": 0.0, "1.25 eV": 0.04, "1.5 eV": 0.3, "2 eV": 1.1, "3 eV": 0.34, "5 eV": 0.55}, "colour_CIELAB": {"L*": 43, "a*": -9, "b*": 19, "C*": 21}, "sunlight_absorbed_by_an_opaque_piece_percent": 74, "daylight_through_a_10_nm_film_percent": 83, "width_of_hyperbolic_range_eV": 1.07, "absorption_of_a_small_sphere_in_water_um2_per_um3": {"400 to 700 nm": 7.9, "700 to 1350 nm": 20}, "mean_interband_ε2_from_800_to_2500_nm": 0.06}, "ground_state": {"method": "r²SCAN", "program": "dft", "energy_above_hull_meV_per_atom": 0, "magnetic_order": "none"}, "notes_on_the_results": {"notes": ["The free electrons' plasma energy is 2.63 eV (3.2 across c and 0.1 along c). The plasmon is given for light polarised across c, where the crystal conducts best. With the transitions between bands, the lowest plasmon lies at 1.49 eV, where that polarisation's ε₁ rises through zero and ε₂, with the free electrons' part, is 0.75. By axis, the lowest plasmons are: 1.49 eV across c and none under 8 eV along c.", "Up to 8 eV, the mean ε₂ of the transitions between bands has local peaks of 2.1 at 2.2 eV and 4.5 at 7.1 eV. For light polarised across c, the ε₂ of the transitions between bands first reaches 1 at 1.95 eV. It stays under 1 from the plasmon up to 1.95 eV, which is a clear window of 0.46 eV.", "Between 0.5 and 5 eV, a small sphere of it in water absorbs with its most prominent peak at 1.14 eV, where its cross-section for each volume is 114 μm² per μm³ and ε is −3.4 + 0.70i for the polarisation that absorbs most. The sphere's plasmon needs ε₁ near −3.5 and a small ε₂.", "From 0.3 eV, the lowest energy that is looked at, to 1.37 eV the crystal is hyperbolic: ε₁ is negative for one polarisation and positive for another, and in both larger in size than ε₂. The loss matters least at 0.88 eV, where ε is −8.9 + 1.5i across c and 3.9 + 0.00i along c. Its upper end is set by the negative ε₁, and just beyond it ε is −0.66 + 0.70i across c.", "The remaining notes are on the crystal's structure and ground state.", "By the formula's charges, there are holes on its Ag or its anions, which r²SCAN may spread too far. So the real crystal may have moments or a gap, as most other salts with such holes do in our calculations."]}, "run_times": {"this_property": ["r²SCAN single point with independent-particle optics (7 atoms, 400 k-points, 200-point k-mesh for the optics, 87 bands, k·p interpolation between the k-points): 35 s on 4 vCPUs (Intel Xeon)."]}}